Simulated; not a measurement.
{"material": "amorphous Lu₀.₈Al₀.₂O₁.₅ on GaN", "family": "amorphous insulators on GaN and silicon carbide", "design": {"channel": "GaN", "host": "Lu", "guest": "Al", "share": 0.2, "nitrogen": 0}, "what": "band alignment of amorphous Lu₀.₈Al₀.₂O₁.₅ on GaN(0001)", "method": "The line-up is the mean of 10 stacks in r²SCAN, and the insulator's edges are the median of 6 vibrating cells in dielectric-dependent PBE0. All were quenched with the learned potential PET-MAD. The channel's edges are HSE06's, with spin–orbit coupling. The code is our DFT code, but for the channel's lattice and spin–orbit shift and the permittivity, which are VASP's. The interfaces are abrupt, with no interlayer. A stack has a gap if r²SCAN gives it over 0.3 eV at its one k-point. The others are averaged in, and the barriers are unsound if they are the majority. The optical permittivity is from r²SCAN in VASP.", "check_against_measurements": {"summary": "Barriers for holes were compared with 18 photoemission values from three groups, mostly of simple oxides on GaN. A change of insulator within one group's values was 0.63 eV off, against 1.03 eV for predicting no change, but among the metal oxides alone it was hardly better than predicting no change. Barriers for electrons failed the same check (1.6 eV off, no better than no change), and oxynitrides, the interface's own dipole and the other properties are unchecked.", "properties": {"barrier for holes": {"bar": "missed, with an error in a change of 0.63 eV, where 0.5 was allowed and predicting no change gives 1.03", "least_change_taken_as_resolved": "0.65 eV"}}, "failed": {"barrier for electrons": "an error in a change of 1.63 eV, against a bar of 0.50 and 1.60 for predicting no change"}}, "known_limit": "Against 12 measured cases on GaN and SiC, ten of this method's conduction edges were within about 0.8 eV, as often high as low. MgO's was about 3 eV too low, and that of an oxide of Al and Ti 1.5 eV too high. So a change in the barrier for electrons between insulators was no better than predicting none.", "caveats": ["By our own rule, a cell is partly crystallised if its cations' strongest Bragg peak is over half a perfect crystal's. Glassy ones have 0.15 to 0.4 of it, and some lie between.", "The hybrid's gaps of these glasses can miss those of real films by about 2 eV either way. Silica's is 9.9 eV against a measured 8.9 (Afanas'ev and Stesmans, 2000), and MgO's barriers on GaN are 2.3 eV for holes and 0.1 for electrons, against a measured 1.2 and 2.8 (Supardan and colleagues, 2019)."], "percent_of_stacks_with_a_gap": 100.0, "channel_gap_ev": 3.154, "values": {"electron_barrier_ev": 1.305, "hole_barrier_ev": 1.271, "insulator_gap_ev": 5.73, "density_g_cm3": 8.265, "optical_permittivity": 3.493}, "standard_errors_of_sampling": {"electron_barrier_ev": 0.082, "hole_barrier_ev": 0.076, "insulator_gap_ev": 0.065, "density_g_cm3": 0.029, "optical_permittivity": 0.013}, "partly_crystallised_but_counted_with_the_rest": {"stacks": "0 of 10", "cells_of_the_glass": "1 of 6"}, "definitions": "The barrier for holes is the channel's valence edge less the insulator's, and that for electrons is the insulator's conduction edge less the channel's. By our own rule, the glass's valence edge passes over one filled level for every 20 anions, which in oxides usually puts it 0.2 to 0.7 eV under the highest, and with nitrogen can put it further. Its conduction edge passes over up to as many empty levels that are spread over fewer than ten atoms.", "run_times": ["r²SCAN and HSE06 on the channel's crystal in our DFT code (4 atoms): 11 s on 16 vCPUs (Intel Xeon).", "melt, quench and vibrations of the glass with PET-MAD, 6 runs (100 atoms): 1,781 to 4,640 s each on 4 vCPUs (AMD EPYC).", "r²SCAN relaxation of the glass in our DFT code, 6 runs (100 atoms): 194 to 373 s each on 16 vCPUs (Intel Xeon).", "levels of the glass in our DFT code, once with HSE06 and twice with dielectric-dependent PBE0, 6 runs (100 atoms): 398 to 687 s each on 16 vCPUs (AMD EPYC, Intel Xeon).", "melt and quench of the insulator on the channel with PET-MAD, 10 runs (287 atoms): 598 to 5,746 s each on 16 vCPUs (AMD EPYC, Intel Xeon).", "r²SCAN relaxation of the stack in our DFT code, 10 runs (377 atoms): 467 to 1,659 s each on 16 vCPUs (AMD EPYC, Intel Xeon)."]}